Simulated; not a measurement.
{"formula": "Sc3Hf5N8", "space_group": "R-3m", "property": "plasma frequency and Fermi velocity", "method": {"name": "r²SCAN", "program": "The DFT code and BoltzTraP2 26.3.1", "known_error": "In our tests on 28 metals, its plasma frequencies missed the measured ones by 13% in the median and were mostly too high, most of all in the magnets Fe and FeSn, at 1.7 and 2.6 times the measured."}, "notes": ["BoltzTraP2 interpolated the bands from 13888 irreducible k-points. The sums over the Fermi surface are at 300 K, without spin–orbit coupling. The plasma frequency is Drude's, unscreened. All electrons are taken to have one mean free path λ, which isn't calculated. Correlations that make electrons heavier are left out."], "structure": {"cell": {"a": 6.38, "c": 15.637}, "sites": [["Sc", "9d", 0.5, 0, 0.5], ["Hf", "3a", 0, 0, 0], ["Hf", "3b", 0, 0, 0.5], ["Hf", "9e", 0.5, 0, 0], ["N", "6c", 0, 0, 0.2516], ["N", "18h", 0.166, 0.834, 0.584]], "relaxed_in": "r²SCAN", "starting_structure": "a calculated one from the Alexandria database"}, "values": {"plasma_frequency_eV": 6.73, "rms_fermi_velocity_1e5_m_per_s": 9.08, "resistivity_times_mean_free_path_1e-16_ohm_m2": 10.3, "lowest_plasma_frequency_eV": 6.62, "highest_plasma_frequency_eV": 6.79, "resistivity_times_mean_free_path_along_best_axis_1e-16_ohm_m2": 10.1, "resistivity_times_mean_free_path_along_worst_axis_1e-16_ohm_m2": 10.6}, "ground_state": {"method": "r²SCAN", "program": "dft", "energy_above_hull_meV_per_atom": 1, "magnetic_order": "none"}, "notes_on_the_results": {"notes": ["The plasma frequency is 6.79 eV in the ab plane and 6.62 along c, with a root mean square of 6.73.", "The resistivity times λ is 10.1 × 10⁻¹⁶ Ω m² in the ab plane and 10.6 along c, with a harmonic mean of 10.3."]}, "run_times": {"this_property": ["r²SCAN single point with band energies, 27 runs (16 atoms, 6×6×6 k-mesh): from 8 s (bands at 49 k-points) to 52 s (bands at 1,389 k-points) on 16 vCPUs (AMD EPYC), summing to 15 min.", "BoltzTraP2, band interpolation and Boltzmann transport, 5 runs (16 atoms, 6 bands): from 7 s (49 irreducible k-points) to 33 s (2,255 irreducible k-points) on 4 vCPUs (AMD EPYC), summing to 72 s.", "BoltzTraP2, band interpolation and Boltzmann transport, 2 runs (16 atoms, 6 bands): 2.8 min (6,644 irreducible k-points) and 15 min (13,888 irreducible k-points) on 32 vCPUs (Intel Xeon).", "Together these used 14 vCPU-hours."]}}